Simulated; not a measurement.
{"formula": "PuPtH6", "space_group": "R-3m", "property": "orbital make-up of the electronic states", "method": {"name": "r²SCAN, with Löwdin's projections of the states", "program": "our DFT code", "known_error": "In our tests on 61 crystals, our DFT code and VASP agreed within 0.05 eV on a centre and 1 point on a share nine times in ten, but another choice of orbitals often changes a share by 10 to 60% of itself, and typically moves a centre by 0.1 eV, or by 0.3 for an early metal's d and 0.7 for a metal's p."}, "notes": ["Our DFT code projects the states on free atoms' orbitals, made orthogonal by Löwdin's method, and our own script averages over energy, so counts and shares are approximate.", "A shell's centre is the mean energy of the middle 80% of its filled states, over all its element's atoms, and its marks are the means around their 10% and 90% points. Its count includes its share of the bonds, so a formally empty shell has one too.", "Energies are from the Fermi level, and states are counted down to −12 eV, or −17 for Pu 6d. A shell may have gaps between its marks, so its centre is a mean and needn't be a level. Weight in a distant band can pull a mark far out, and the centre too.", "In reality the 5f states of Pu are much changed by spin–orbit coupling and by correlation, which are left out, so their figures are only a rough guide.", "Densities of states are of both spins, and are converged to about 5%, except beside narrow peaks and in dips. Those at the Fermi level are averaged over about 0.1 eV, so beside a steep edge they take in its tail.", "The rest of the states lies in shells that aren't named, such as most elements' outer s, or in no orbital, as between the atoms. Most metals' empty p shells aren't projected on, so their neighbours' counts and shares take in part of that weight.", "The d shell of Pu is wide enough to take in part of the neighbours' states, so its weight in the filled states and at the Fermi level can be too high.", "These states are calculated without spin–orbit coupling, which would split Pt 5d.", "The remaining notes are on the crystal's structure and ground state.", "A partly filled 5f shell has several states in r²SCAN, and a calculation can end in one that is up to 0.1 eV per atom above the lowest, with another gap and another ranking of the magnetic orders. In our tests, r²SCAN's volumes for metals with moments on plutonium ran from 6% too small to 10% too large.", "The ground state's moments on plutonium are the spins alone, without the orbital moments that spin–orbit coupling brings. The real moments on plutonium, and their order, may be quite different, and in many such metals they vanish.", "DFT can miss strong correlation in the 5f bands of plutonium, so the real states at the Fermi level may be quite different.", "r²SCAN can give a metal moments that are too large, or that the real one lacks, and can choose the wrong order."], "structure": {"cell": {"a": 4.612, "c": 12.225}, "sites": [["Pu", "3a", 0, 0, 0], ["Pt", "3b", 0, 0, 0.5], ["H", "18h", 0.1621, 0.8379, 0.2428]], "relaxed_in": "r²SCAN", "starting_structure": "a calculated one from the Alexandria database"}, "values": {"filled_shells": {"Pu 6d": {"electrons_per_atom": 1.8, "centre_eV": -5.67, "lower_mark_eV": -9.0, "upper_mark_eV": -2.1}, "Pu 5f": {"electrons_per_atom": 5.7, "centre_eV": -0.68, "lower_mark_eV": -1.7, "upper_mark_eV": -0.2}, "Pt 5d": {"electrons_per_atom": 8.7, "centre_eV": -6.0, "lower_mark_eV": -8.6, "upper_mark_eV": -4.7}, "H 1s": {"electrons_per_atom": 1.1, "centre_eV": -6.05, "lower_mark_eV": -9.2, "upper_mark_eV": -3.9}}, "states_at_the_fermi_level_per_eV_per_atom": 0.24, "mean_states_per_eV_per_atom_in_ranges_from_the_fermi_level": {"−1.5 to 0 eV": 0.5, "−0.3 to 0 eV": 0.56, "0 to 0.3 eV": 0.14, "0 to 1.5 eV": 0.24}, "shares_at_the_fermi_level_percent": {"Pu 5f": 84, "Pu 6d": 7, "H 1s": 5, "Pt 5d": 4, "the rest": 1}, "states_at_the_fermi_level_per_eV_per_atom_of_its_element": {"Pu 6d": 0.13, "Pu 5f": 1.59, "Pt 5d": 0.077, "H 1s": 0.015}}, "ground_state": {"method": "r²SCAN", "program": "our DFT code", "energy_above_hull_meV_per_atom": 0, "magnetic_order": "antiferromagnetic"}, "notes_on_the_results": {"notes": ["Within 1.5 eV of the Fermi level the density of states, per eV and atom and averaged over about 0.1 eV, is highest (0.99) at −0.35 eV. It stays above half of that from −0.68 to −0.08 eV. Unaveraged, it is under 0.002, as in a gap or a very light band, from about −3.12 to −1.37 eV.", "The remaining notes are on the crystal's structure and ground state.", "Spin–orbit coupling takes the ground state's density of states at the Fermi level from 0.24 to 0.46 per eV per atom."]}, "run_times": {"this_property": ["Our DFT code, r²SCAN single point with density of states (16 atoms, 384 k-points, 1,960-point k-mesh for the density of states, spin-polarised): 92 s on 16 vCPUs (Intel Xeon)."]}}